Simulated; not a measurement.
{"formula": "C16H12Cl2CoN8", "space_group": "P-1", "property": "infrared spectrum", "method": {"name": "r²SCAN+rVV10, from the harmonic vibrations at Γ and the Born charges, with those charges from Berry phases, and with the electronic permittivity in HSE06", "program": "dft", "known_error": "In our tests of r²SCAN on 200 measured infrared and Raman lines of 41 crystals, half of the frequencies were within 1.6% and nine in ten within 7%, soft ones worst, but no intensity was compared with a measurement; none of those tests was on a magnet."}, "notes": ["In our tests HSE06's electronic permittivity was 5% below the measured one in MnO, and 7 to 25% below PBEsol+U's in four oxides.", "By symmetry, the optical modes are 57Ag, seen in Raman spectra alone; and 57Au, seen in infrared spectra alone.", "Only a few kinds of bond are examined in naming a mode's motion, so it may also stretch others.", "The lines are at their harmonic, transverse frequencies. Stability away from Γ wasn't calculated. Intensities are areas, averaged over directions and for a mole of the formula as it's written. A relative one has the largest as 100, and is null where symmetry forbids the line. Only the main shares of the kinetic energy are given.", "Harmonic stretches of bonds to H lie several per cent above the real ones.", "The remaining notes are on the crystal's structure and ground state.", "Without a U, the gap in r²SCAN+rVV10 of a compound with moments on an open d shell can be several times too narrow.", "r²SCAN+rVV10 can choose the wrong magnetic order, or give one to a crystal that really has none."], "caution": "Some of these results are doubtful; see the notes after them.", "values": {"infrared_active_lines": 57, "strongest_line_cm-1": 2246, "its_intensity_km_per_mol": 6177, "total_intensity_km_per_mol": 9449, "highest_polar_longitudinal_frequency_cm-1": 3198, "lines": [{"frequency_cm-1": 36, "symmetry": "Ag", "relative_intensity": null, "raman_active": true, "kinetic_energy": "C 42%, Cl 30%, N 23%"}, {"frequency_cm-1": 50, "symmetry": "Ag", "relative_intensity": null, "raman_active": true, "kinetic_energy": "Cl 86%"}, {"frequency_cm-1": 52, "symmetry": "Au", "relative_intensity": 0, "raman_active": false, "kinetic_energy": "C 48%, Cl 25%, H 16%"}, {"frequency_cm-1": 57, "symmetry": "Au", "relative_intensity": 0, "raman_active": false, "kinetic_energy": "Cl 41%, C 24%, N 20%"}, {"frequency_cm-1": 66, "symmetry": "Au", "relative_intensity": 0, "raman_active": false, "kinetic_energy": "C 48%, Cl 22%"}, {"frequency_cm-1": 68, "symmetry": "Ag", "relative_intensity": null, "raman_active": true, "kinetic_energy": "C 45%, N 41%"}, {"frequency_cm-1": 72, "symmetry": "Au", "relative_intensity": 0, "raman_active": false, "kinetic_energy": "C 43%, Cl 32%"}, {"frequency_cm-1": 81, "symmetry": "Ag", "relative_intensity": null, "raman_active": true, "kinetic_energy": "C 55%, Cl 28%"}, {"frequency_cm-1": 83, "symmetry": "Ag", "relative_intensity": null, "raman_active": true, "kinetic_energy": "N 51%, C 38%"}, {"frequency_cm-1": 96, "symmetry": "Ag", "relative_intensity": null, "raman_active": true, "kinetic_energy": "N 62%, C 33%"}, {"frequency_cm-1": 97, "symmetry": "Au", "relative_intensity": 0, "raman_active": false, "kinetic_energy": "N 65%, C 18%"}, {"frequency_cm-1": 103, "symmetry": "Ag", "relative_intensity": null, "raman_active": true, "kinetic_energy": "Cl 40%, C 39%, N 18%"}, {"frequency_cm-1": 114, "symmetry": "Ag", "relative_intensity": null, "raman_active": true, "kinetic_energy": "C 66%, H 18%", "motion": "turns C₆H₆N groups"}, {"frequency_cm-1": 117, "symmetry": "Ag", "relative_intensity": null, "raman_active": true, "kinetic_energy": "C 51%, N 33%"}, {"frequency_cm-1": 131, "symmetry": "Au", "relative_intensity": 0, "raman_active": false, "kinetic_energy": "C 43%, N 26%, Cl 20%"}, {"frequency_cm-1": 146, "symmetry": "Au", "relative_intensity": 0, "raman_active": false, "kinetic_energy": "C 40%, N 40%"}, {"frequency_cm-1": 159, "symmetry": "Ag", "relative_intensity": null, "raman_active": true, "kinetic_energy": "N 48%, C 44%"}, {"frequency_cm-1": 173, "symmetry": "Au", "relative_intensity": 0, "raman_active": false, "kinetic_energy": "N 64%, C 27%", "motion": "turns C₂N₃ groups"}, {"frequency_cm-1": 174, "symmetry": "Ag", "relative_intensity": null, "raman_active": true, "kinetic_energy": "N 49%, C 41%"}, {"frequency_cm-1": 181, "symmetry": "Au", "relative_intensity": 0, "raman_active": false, "kinetic_energy": "N 47%, C 38%"}, {"frequency_cm-1": 195, "symmetry": "Au", "relative_intensity": 1, "raman_active": false, "kinetic_energy": "N 35%, Co 31%, C 22%"}, {"frequency_cm-1": 203, "symmetry": "Ag", "relative_intensity": null, "raman_active": true, "kinetic_energy": "N 72%, C 27%", "motion": "turns C₂N₃ groups"}, {"frequency_cm-1": 208, "symmetry": "Au", "relative_intensity": 0, "raman_active": false, "kinetic_energy": "N 38%, Co 27%, C 24%"}, {"frequency_cm-1": 213, "symmetry": "Ag", "relative_intensity": null, "raman_active": true, "kinetic_energy": "N 61%, C 36%"}, {"frequency_cm-1": 225, "symmetry": "Ag", "relative_intensity": null, "raman_active": true, "kinetic_energy": "C 43%, N 31%, Cl 17%"}, {"frequency_cm-1": 228, "symmetry": "Au", "relative_intensity": 0, "raman_active": false, "kinetic_energy": "Co 40%, C 30%, N 19%"}, {"frequency_cm-1": 246, "symmetry": "Au", "relative_intensity": 0, "raman_active": false, "kinetic_energy": "N 53%, C 24%"}, {"frequency_cm-1": 253, "symmetry": "Au", "relative_intensity": 1, "raman_active": false, "kinetic_energy": "N 46%, Co 28%, C 20%"}, {"frequency_cm-1": 254, "symmetry": "Ag", "relative_intensity": null, "raman_active": true, "kinetic_energy": "C 41%, N 40%, H 15%", "motion": "bends C₆H₆N groups"}, {"frequency_cm-1": 266, "symmetry": "Ag", "relative_intensity": null, "raman_active": true, "kinetic_energy": "N 90%", "motion": "bends C₂N₃ groups"}, {"frequency_cm-1": 277, "symmetry": "Au", "relative_intensity": 0, "raman_active": false, "kinetic_energy": "Co 36%, N 27%, C 26%"}, {"frequency_cm-1": 287, "symmetry": "Au", "relative_intensity": 2, "raman_active": false, "kinetic_energy": "N 50%, Co 32%, C 17%"}, {"frequency_cm-1": 359, "symmetry": "Ag", "relative_intensity": null, "raman_active": true, "kinetic_energy": "C 48%, Cl 36%"}, {"frequency_cm-1": 363, "symmetry": "Au", "relative_intensity": 0, "raman_active": false, "kinetic_energy": "C 47%, Cl 34%"}, {"frequency_cm-1": 392, "symmetry": "Ag", "relative_intensity": null, "raman_active": true, "kinetic_energy": "C 68%, H 32%", "motion": "bends C₆H₆N groups"}, {"frequency_cm-1": 398, "symmetry": "Au", "relative_intensity": 0, "raman_active": false, "kinetic_energy": "C 68%, H 31%", "motion": "bends C₆H₆N groups"}, {"frequency_cm-1": 486, "symmetry": "Au", "relative_intensity": 2, "raman_active": false, "kinetic_energy": "C 50%, H 28%, N 22%", "motion": "bends C₆H₆N groups"}, {"frequency_cm-1": 492, "symmetry": "Ag", "relative_intensity": null, "raman_active": true, "kinetic_energy": "C 50%, H 28%, N 22%", "motion": "bends C₆H₆N groups"}, {"frequency_cm-1": 511, "symmetry": "Ag", "relative_intensity": null, "raman_active": true, "kinetic_energy": "C 67%, N 32%", "motion": "bends C₂N₃ groups"}, {"frequency_cm-1": 514, "symmetry": "Ag", "relative_intensity": null, "raman_active": true, "kinetic_energy": "C 75%, N 25%", "motion": "bends C₂N₃ groups"}, {"frequency_cm-1": 515, "symmetry": "Au", "relative_intensity": 0, "raman_active": false, "kinetic_energy": "C 77%, N 23%", "motion": "bends C₂N₃ groups"}, {"frequency_cm-1": 516, "symmetry": "Au", "relative_intensity": 2, "raman_active": false, "kinetic_energy": "C 63%, N 37%", "motion": "bends C₂N₃ groups"}, {"frequency_cm-1": 542, "symmetry": "Ag", "relative_intensity": null, "raman_active": true, "kinetic_energy": "C 81%, N 19%", "motion": "bends C₂N₃ groups"}, {"frequency_cm-1": 544, "symmetry": "Au", "relative_intensity": 0, "raman_active": false, "kinetic_energy": "C 80%, N 20%", "motion": "bends C₂N₃ groups"}, {"frequency_cm-1": 580, "symmetry": "Ag", "relative_intensity": null, "raman_active": true, "kinetic_energy": "C 70%, N 20%", "motion": "bends C₆H₆N groups"}, {"frequency_cm-1": 581, "symmetry": "Au", "relative_intensity": 0, "raman_active": false, "kinetic_energy": "C 69%, N 19%", "motion": "bends C₆H₆N groups"}, {"frequency_cm-1": 652, "symmetry": "Au", "relative_intensity": 2, "raman_active": false, "kinetic_energy": "C 67%, N 32%", "motion": "bends C₂N₃ groups"}, {"frequency_cm-1": 657, "symmetry": "Ag", "relative_intensity": null, "raman_active": true, "kinetic_energy": "C 67%, N 33%", "motion": "bends C₂N₃ groups"}, {"frequency_cm-1": 677, "symmetry": "Ag", "relative_intensity": null, "raman_active": true, "kinetic_energy": "C 89%", "motion": "bends C₆H₆N groups"}, {"frequency_cm-1": 677, "symmetry": "Au", "relative_intensity": 0, "raman_active": false, "kinetic_energy": "C 89%", "motion": "bends C₆H₆N groups"}, {"frequency_cm-1": 730, "symmetry": "Ag", "relative_intensity": null, "raman_active": true, "kinetic_energy": "C 55%, H 28%, N 16%", "motion": "bends C₆H₆N groups"}, {"frequency_cm-1": 731, "symmetry": "Au", "relative_intensity": 1, "raman_active": false, "kinetic_energy": "C 55%, H 28%, N 16%", "motion": "bends C₆H₆N groups"}, {"frequency_cm-1": 753, "symmetry": "Ag", "relative_intensity": null, "raman_active": true, "kinetic_energy": "C 75%", "motion": "bends C₆H₆N groups"}, {"frequency_cm-1": 753, "symmetry": "Au", "relative_intensity": 2, "raman_active": false, "kinetic_energy": "C 75%", "motion": "bends C₆H₆N groups"}, {"frequency_cm-1": 799, "symmetry": "Au", "relative_intensity": 1, "raman_active": false, "kinetic_energy": "H 71%, C 21%", "motion": "bends C₆H₆N groups"}, {"frequency_cm-1": 808, "symmetry": "Ag", "relative_intensity": null, "raman_active": true, "kinetic_energy": "H 73%, C 20%", "motion": "bends C₆H₆N groups"}, {"frequency_cm-1": 842, "symmetry": "Au", "relative_intensity": 0, "raman_active": false, "kinetic_energy": "C 76%, H 15%", "motion": "stretches C–C"}, {"frequency_cm-1": 843, "symmetry": "Ag", "relative_intensity": null, "raman_active": true, "kinetic_energy": "C 76%, H 15%", "motion": "stretches C–C"}, {"frequency_cm-1": 879, "symmetry": "Ag", "relative_intensity": null, "raman_active": true, "kinetic_energy": "H 78%, C 21%", "motion": "bends C₆H₆N groups"}, {"frequency_cm-1": 879, "symmetry": "Au", "relative_intensity": 0, "raman_active": false, "kinetic_energy": "H 78%, C 22%", "motion": "bends C₆H₆N groups"}, {"frequency_cm-1": 930, "symmetry": "Au", "relative_intensity": 1, "raman_active": false, "kinetic_energy": "H 54%, C 42%", "motion": "bends C₆H₆N groups"}, {"frequency_cm-1": 932, "symmetry": "Ag", "relative_intensity": null, "raman_active": true, "kinetic_energy": "H 57%, C 42%", "motion": "bends C₆H₆N groups"}, {"frequency_cm-1": 951, "symmetry": "Ag", "relative_intensity": null, "raman_active": true, "kinetic_energy": "N 80%, C 19%", "motion": "stretches C–N symmetrically"}, {"frequency_cm-1": 953, "symmetry": "Au", "relative_intensity": 0, "raman_active": false, "kinetic_energy": "N 78%, C 20%", "motion": "stretches C–N symmetrically"}, {"frequency_cm-1": 980, "symmetry": "Ag", "relative_intensity": null, "raman_active": true, "kinetic_energy": "H 71%, C 29%", "motion": "bends C₆H₆N groups"}, {"frequency_cm-1": 985, "symmetry": "Au", "relative_intensity": 0, "raman_active": false, "kinetic_energy": "H 73%, C 26%", "motion": "bends C₆H₆N groups"}, {"frequency_cm-1": 1000, "symmetry": "Ag", "relative_intensity": null, "raman_active": true, "kinetic_energy": "H 69%, C 31%", "motion": "bends C₆H₆N groups"}, {"frequency_cm-1": 1003, "symmetry": "Au", "relative_intensity": 0, "raman_active": false, "kinetic_energy": "H 68%, C 32%", "motion": "bends C₆H₆N groups"}, {"frequency_cm-1": 1035, "symmetry": "Ag", "relative_intensity": null, "raman_active": true, "kinetic_energy": "C 56%, N 39%"}, {"frequency_cm-1": 1035, "symmetry": "Au", "relative_intensity": 0, "raman_active": false, "kinetic_energy": "C 56%, N 38%"}, {"frequency_cm-1": 1088, "symmetry": "Au", "relative_intensity": 1, "raman_active": false, "kinetic_energy": "H 48%, C 44%", "motion": "bends C₆H₆N groups"}, {"frequency_cm-1": 1088, "symmetry": "Ag", "relative_intensity": null, "raman_active": true, "kinetic_energy": "H 49%, C 44%", "motion": "bends C₆H₆N groups"}, {"frequency_cm-1": 1120, "symmetry": "Au", "relative_intensity": 0, "raman_active": false, "kinetic_energy": "H 65%, C 28%", "motion": "bends C₆H₆N groups"}, {"frequency_cm-1": 1120, "symmetry": "Ag", "relative_intensity": null, "raman_active": true, "kinetic_energy": "H 65%, C 28%", "motion": "bends C₆H₆N groups"}, {"frequency_cm-1": 1199, "symmetry": "Au", "relative_intensity": 0, "raman_active": false, "kinetic_energy": "H 94%", "motion": "bends C₆H₆N groups"}, {"frequency_cm-1": 1199, "symmetry": "Ag", "relative_intensity": null, "raman_active": true, "kinetic_energy": "H 94%", "motion": "bends C₆H₆N groups"}, {"frequency_cm-1": 1212, "symmetry": "Ag", "relative_intensity": null, "raman_active": true, "kinetic_energy": "C 58%, H 41%"}, {"frequency_cm-1": 1213, "symmetry": "Au", "relative_intensity": 0, "raman_active": false, "kinetic_energy": "C 57%, H 42%", "motion": "bends C₆H₆N groups"}, {"frequency_cm-1": 1230, "symmetry": "Ag", "relative_intensity": null, "raman_active": true, "kinetic_energy": "H 78%, C 22%", "motion": "bends C₆H₆N groups"}, {"frequency_cm-1": 1231, "symmetry": "Au", "relative_intensity": 0, "raman_active": false, "kinetic_energy": "H 76%, C 24%", "motion": "bends C₆H₆N groups"}, {"frequency_cm-1": 1286, "symmetry": "Ag", "relative_intensity": null, "raman_active": true, "kinetic_energy": "C 52%, H 46%"}, {"frequency_cm-1": 1286, "symmetry": "Au", "relative_intensity": 1, "raman_active": false, "kinetic_energy": "C 51%, H 47%"}, {"frequency_cm-1": 1332, "symmetry": "Au", "relative_intensity": 0, "raman_active": false, "kinetic_energy": "C 54%, N 26%, H 20%"}, {"frequency_cm-1": 1332, "symmetry": "Ag", "relative_intensity": null, "raman_active": true, "kinetic_energy": "C 53%, N 27%, H 20%"}, {"frequency_cm-1": 1345, "symmetry": "Ag", "relative_intensity": null, "raman_active": true, "kinetic_energy": "H 76%, C 20%", "motion": "bends C₆H₆N groups"}, {"frequency_cm-1": 1349, "symmetry": "Au", "relative_intensity": 0, "raman_active": false, "kinetic_energy": "H 75%, C 20%", "motion": "bends C₆H₆N groups"}, {"frequency_cm-1": 1429, "symmetry": "Ag", "relative_intensity": null, "raman_active": true, "kinetic_energy": "N 94%", "motion": "stretches C–N antisymmetrically"}, {"frequency_cm-1": 1429, "symmetry": "Au", "relative_intensity": 3, "raman_active": false, "kinetic_energy": "H 56%, N 28%, C 15%", "motion": "bends C₆H₆N groups"}, {"frequency_cm-1": 1432, "symmetry": "Au", "relative_intensity": 6, "raman_active": false, "kinetic_energy": "N 71%, H 24%", "motion": "stretches C–N antisymmetrically"}, {"frequency_cm-1": 1433, "symmetry": "Ag", "relative_intensity": null, "raman_active": true, "kinetic_energy": "H 76%, C 19%", "motion": "bends C₆H₆N groups"}, {"frequency_cm-1": 1443, "symmetry": "Ag", "relative_intensity": null, "raman_active": true, "kinetic_energy": "H 50%, C 43%"}, {"frequency_cm-1": 1446, "symmetry": "Au", "relative_intensity": 4, "raman_active": false, "kinetic_energy": "H 50%, C 42%"}, {"frequency_cm-1": 1519, "symmetry": "Ag", "relative_intensity": null, "raman_active": true, "kinetic_energy": "C 54%, H 40%"}, {"frequency_cm-1": 1520, "symmetry": "Au", "relative_intensity": 0, "raman_active": false, "kinetic_energy": "C 53%, H 40%"}, {"frequency_cm-1": 1587, "symmetry": "Ag", "relative_intensity": null, "raman_active": true, "kinetic_energy": "C 78%, N 15%", "motion": "stretches C–C"}, {"frequency_cm-1": 1588, "symmetry": "Au", "relative_intensity": 0, "raman_active": false, "kinetic_energy": "C 77%, N 15%", "motion": "stretches C–C"}, {"frequency_cm-1": 1637, "symmetry": "Ag", "relative_intensity": null, "raman_active": true, "kinetic_energy": "C 85%", "motion": "stretches C–C antisymmetrically"}, {"frequency_cm-1": 1638, "symmetry": "Au", "relative_intensity": 4, "raman_active": false, "kinetic_energy": "C 85%", "motion": "stretches C–C antisymmetrically"}, {"frequency_cm-1": 2216, "symmetry": "Ag", "relative_intensity": null, "raman_active": true, "kinetic_energy": "C 65%, N 35%", "motion": "stretches C–N"}, {"frequency_cm-1": 2246, "symmetry": "Au", "relative_intensity": 100, "raman_active": false, "kinetic_energy": "C 65%, N 35%", "motion": "stretches C–N"}, {"frequency_cm-1": 2284, "symmetry": "Au", "relative_intensity": 6, "raman_active": false, "kinetic_energy": "C 67%, N 33%", "motion": "stretches C–N"}, {"frequency_cm-1": 2287, "symmetry": "Ag", "relative_intensity": null, "raman_active": true, "kinetic_energy": "C 67%, N 33%", "motion": "stretches C–N"}, {"frequency_cm-1": 3054, "symmetry": "Ag", "relative_intensity": null, "raman_active": true, "kinetic_energy": "H 95%", "motion": "stretches C–H symmetrically"}, {"frequency_cm-1": 3054, "symmetry": "Au", "relative_intensity": 0, "raman_active": false, "kinetic_energy": "H 95%", "motion": "stretches C–H symmetrically"}, {"frequency_cm-1": 3105, "symmetry": "Au", "relative_intensity": 0, "raman_active": false, "kinetic_energy": "H 90%", "motion": "stretches C–H antisymmetrically"}, {"frequency_cm-1": 3105, "symmetry": "Ag", "relative_intensity": null, "raman_active": true, "kinetic_energy": "H 90%", "motion": "stretches C–H antisymmetrically"}, {"frequency_cm-1": 3178, "symmetry": "Ag", "relative_intensity": null, "raman_active": true, "kinetic_energy": "H 92%", "motion": "stretches C–H"}, {"frequency_cm-1": 3178, "symmetry": "Au", "relative_intensity": 0, "raman_active": false, "kinetic_energy": "H 92%", "motion": "stretches C–H"}, {"frequency_cm-1": 3184, "symmetry": "Au", "relative_intensity": 0, "raman_active": false, "kinetic_energy": "H 92%", "motion": "stretches C–H"}, {"frequency_cm-1": 3184, "symmetry": "Ag", "relative_intensity": null, "raman_active": true, "kinetic_energy": "H 92%", "motion": "stretches C–H"}, {"frequency_cm-1": 3193, "symmetry": "Au", "relative_intensity": 0, "raman_active": false, "kinetic_energy": "H 91%", "motion": "stretches C–H"}, {"frequency_cm-1": 3194, "symmetry": "Ag", "relative_intensity": null, "raman_active": true, "kinetic_energy": "H 91%", "motion": "stretches C–H"}, {"frequency_cm-1": 3197, "symmetry": "Ag", "relative_intensity": null, "raman_active": true, "kinetic_energy": "H 91%", "motion": "stretches C–H"}, {"frequency_cm-1": 3198, "symmetry": "Au", "relative_intensity": 0, "raman_active": false, "kinetic_energy": "H 91%", "motion": "stretches C–H"}]}, "structure": {"cell": {"a": 7.186, "b": 7.44, "c": 8.732, "alpha": 104.83, "beta": 94.56, "gamma": 105.59}, "sites": [["Co", "1a", 0, 0, 0], ["C", "2i", 0.1248, 0.1535, 0.3634], ["C", "2i", 0.2202, 0.6813, 0.9176], ["C", "2i", 0.2361, 0.3801, 0.9247], ["C", "2i", 0.2456, 0.2225, 0.5104], ["C", "2i", 0.3829, 0.132, 0.2291], ["C", "2i", 0.4271, 0.6723, 0.3229], ["C", "2i", 0.4461, 0.2482, 0.5158], ["C", "2i", 0.4854, 0.7992, 0.629], ["N", "2i", 0.1569, 0.8095, 0.913], ["N", "2i", 0.1855, 0.2169, 0.9242], ["N", "2i", 0.1915, 0.1092, 0.2242], ["N", "2i", 0.3132, 0.5561, 0.9205], ["H", "2i", -0.0314, 0.132, 0.3548], ["H", "2i", 0.1837, 0.2539, 0.6196], ["H", "2i", 0.3316, 0.7825, 0.6329], ["H", "2i", 0.4312, 0.0943, 0.1139], ["H", "2i", 0.4227, 0.5216, 0.268], ["H", "2i", 0.4844, 0.757, 0.2427], ["Cl", "2i", 0.1786, 0.6721, 0.3265]], "relaxed_in": "r²SCAN+rVV10", "starting_structure": "a measured one from the Crystallography Open Database"}, "ground_state": {"method": "r²SCAN+rVV10", "program": "dft", "energy_above_hull_meV_per_atom": 307, "magnetic_order": "ferromagnetic", "kind_of_order_is_decided_in_this_method": false}, "notes_on_the_results": {"notes": ["The Born charges, as means over directions and each element's atoms, are 2.28 for Co, 0.41 for C, −1.15 for N, 0.10 for H and −0.40 for Cl. A line's dipole needn't follow from the mean Born charges, since their principal values run from 1.51 to 2.86 for Co, from −0.70 to 3.62 for C, from −3.83 to −0.41 for N and from −0.82 to −0.18 for Cl.", "The lowest vibration at Γ, at 36 cm⁻¹, is too near zero to tell whether the crystal would distort.", "The remaining notes are on the crystal's structure and ground state.", "Its volume ends 6% smaller than in the measured structure from which it began. The calculation leaves out thermal and zero-point expansion.", "The magnetic order is undecided, since the lowest states are too close to rank with confidence. The spins lie 7.2 Å or more apart and hardly couple, so they would be paramagnetic at all but the lowest temperatures.", "With one of its ions in another spin state, the crystal lies lower than in the state to which the values belong."]}, "run_times": {"this_property": ["r²SCAN+rVV10 finite-difference Γ-point phonons with their ground state, 2 runs (39 atoms, spin-polarised): 45 min (64 k-points) and 2.5 h (245 k-points) on 16 vCPUs (AMD EPYC).", "r²SCAN+rVV10 single point with Berry-phase polarisation, 118 runs (39 atoms, 150 k-points, spin-polarised): 60 s to 4.2 min each on 16 vCPUs, summing to 3.6 h.", "HSE06 single point (39 atoms, 18 k-points, spin-polarised): 81 s on 16 vCPUs (AMD EPYC).", "HSE06 DFPT permittivity and Born charges with their ground state (39 atoms, 18 k-points, further k-points of its own for the field's response, spin-polarised): 20 min on 32 vCPUs (Intel Xeon).", "Together these used 121 vCPU-hours."]}}